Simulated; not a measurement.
{"series": "Mg on Zn in InGaZnO₄", "what_changes": "the dopant's concentration, and with it the shape of its ordered array", "about": "These values are gathered from the members' own records, and the series may have further members that aren't given here. A pair of members is compared in the methods that have both. The methods disagree on it if two put it in opposite orders, each by more than any stated margin, and it's otherwise too close to tell if one is within that margin. Signs are counted likewise. A percentage is null where the mean size is within the margin. Agreement between methods doesn't show that they're right.", "quantities": [{"quantity": "free electrons for each dopant, with holes negative", "methods_and_checks": ["Plane-wave PAW calculations in VASP 6.6.1 (our patched build) of ordered supercells with the undoped lattice, on r²SCAN's structures (with rVV10 in a layered host), with no spin–orbit coupling. Our own script unfolds their bands onto the host's."], "members": [{"member": "6.25% of the Zn sites (7.7×10²⁰ cm⁻³)", "r²SCAN": 0.0, "TASK": 0.0, "LAK": 0.0}, {"member": "11.1% of the Zn sites (1.4×10²¹ cm⁻³)", "HSE06": 0.0, "r²SCAN": 0.0, "TASK": 0.0, "LAK": 0.0}, {"member": "25% of the Zn sites (3.1×10²¹ cm⁻³)", "HSE06": 0.0, "r²SCAN": 0.0, "TASK": 0.0, "LAK": 0.0}], "agreement": {"margin": 0.15, "all methods": {"on_each_member's_sign": {"agree": 0, "disagree": 0, "too_close_to_tell": 3}, "on_each_pair's_order": {"agree": 0, "disagree": 0, "too_close_to_tell": 3}}, "TASK against r²SCAN": {"on_each_member's_sign": {"agree": 0, "disagree": 0, "too_close_to_tell": 3}, "on_each_pair's_order": {"agree": 0, "disagree": 0, "too_close_to_tell": 3}, "mean_difference": 0.0, "mean_absolute_difference_as_percent_of_the_mean_size": null, "mean_absolute_difference_in_changes_between_members_as_percent_of_their_mean_size": null}, "LAK against r²SCAN": {"on_each_member's_sign": {"agree": 0, "disagree": 0, "too_close_to_tell": 3}, "on_each_pair's_order": {"agree": 0, "disagree": 0, "too_close_to_tell": 3}, "mean_difference": 0.0, "mean_absolute_difference_as_percent_of_the_mean_size": null, "mean_absolute_difference_in_changes_between_members_as_percent_of_their_mean_size": null}, "HSE06 against r²SCAN": {"on_each_member's_sign": {"agree": 0, "disagree": 0, "too_close_to_tell": 2}, "on_each_pair's_order": {"agree": 0, "disagree": 0, "too_close_to_tell": 1}, "mean_difference": 0.0, "mean_absolute_difference_as_percent_of_the_mean_size": null, "mean_absolute_difference_in_changes_between_members_as_percent_of_their_mean_size": null}}}, {"quantity": "the gap between the cell's own filled and empty bands, at the undoped lattice, in eV", "methods_and_checks": ["Plane-wave PAW calculations in VASP 6.6.1 (our patched build) of ordered supercells with the undoped lattice, on r²SCAN's structures (with rVV10 in a layered host), with no spin–orbit coupling. Our own script unfolds their bands onto the host's. It's over the k-points that were run, and counts the dopant's own bands. It's negative where they overlap, and isn't given where the carriers are clearly free or a band is partly filled. "], "members": [{"member": "6.25% of the Zn sites (7.7×10²⁰ cm⁻³)", "r²SCAN": 1.802, "TASK": 2.731, "LAK": 2.033}, {"member": "11.1% of the Zn sites (1.4×10²¹ cm⁻³)", "HSE06": 3.085, "r²SCAN": 1.849, "TASK": 2.781, "LAK": 2.079}, {"member": "25% of the Zn sites (3.1×10²¹ cm⁻³)", "HSE06": 3.224, "r²SCAN": 2.009, "TASK": 2.956, "LAK": 2.238}], "agreement": {"margin": 0.01, "all methods": {"on_each_member's_sign": {"agree": 3, "disagree": 0}, "on_each_pair's_order": {"agree": 3, "disagree": 0}}, "TASK against r²SCAN": {"on_each_member's_sign": {"agree": 3, "disagree": 0}, "on_each_pair's_order": {"agree": 3, "disagree": 0}, "mean_difference": 0.936, "mean_absolute_difference_as_percent_of_the_mean_size": 49.6, "mean_absolute_difference_in_changes_between_members_as_percent_of_their_mean_size": 8.7}, "LAK against r²SCAN": {"on_each_member's_sign": {"agree": 3, "disagree": 0}, "on_each_pair's_order": {"agree": 3, "disagree": 0}, "mean_difference": 0.23, "mean_absolute_difference_as_percent_of_the_mean_size": 12.2, "mean_absolute_difference_in_changes_between_members_as_percent_of_their_mean_size": 1.0}, "HSE06 against r²SCAN": {"on_each_member's_sign": {"agree": 2, "disagree": 0}, "on_each_pair's_order": {"agree": 1, "disagree": 0}, "mean_difference": 1.23, "mean_absolute_difference_as_percent_of_the_mean_size": 63.5, "mean_absolute_difference_in_changes_between_members_as_percent_of_their_mean_size": 13.1}}}, {"quantity": "the change in the gap between the host's band edges, at the undoped lattice, in eV", "methods_and_checks": ["Plane-wave PAW calculations in VASP 6.6.1 (our patched build) of ordered supercells with the undoped lattice, on r²SCAN's structures (with rVV10 in a layered host), with no spin–orbit coupling. Our own script unfolds their bands onto the host's. None of these functionals has the carriers' dynamical screening, which narrows a real doped crystal's gap, and only the hybrid has part of their exchange. The gap's narrowing by carriers missed our check: for Si in β-Ga₂O₃ and Zn in GaAs, HSE06 gave only about 12% of that inferred from measurements, and the meta-GGAs about 5%. For 11 isovalent dopants in tetrahedral hosts and In₂O₃, HSE06's change of gap, with the lattice free, always had the measured sign, and a median error of 0.02 eV, or 18% (15 to 34% in the meta-GGAs). It missed our check on the differences between one host's dopants. The array's shape matters. For 147 dopants in two shapes of cell, scaled to one concentration, r²SCAN's change of gap differed by a median of 0.012 eV (28% of it), and for one in ten by over 0.04 eV, or more than its own size. The edges are the host's own, at 0.33 of the way from Γ to Z and at Γ, and each is the mean of any states that the dopant splits, at one k-point of the cell. Its own states, a split-off one or another valley may lie further into the gap."], "members": [{"member": "6.25% of the Zn sites (7.7×10²⁰ cm⁻³)", "r²SCAN": 0.057, "TASK": 0.06, "LAK": 0.056}, {"member": "11.1% of the Zn sites (1.4×10²¹ cm⁻³)", "HSE06": 0.091, "r²SCAN": 0.102, "TASK": 0.111, "LAK": 0.099}, {"member": "25% of the Zn sites (3.1×10²¹ cm⁻³)", "HSE06": 0.23, "r²SCAN": 0.261, "TASK": 0.288, "LAK": 0.257}], "agreement": {"margin": 0.01, "all methods": {"on_each_member's_sign": {"agree": 3, "disagree": 0}, "on_each_pair's_order": {"agree": 3, "disagree": 0}}, "TASK against r²SCAN": {"on_each_member's_sign": {"agree": 3, "disagree": 0}, "on_each_pair's_order": {"agree": 3, "disagree": 0}, "mean_difference": 0.013, "mean_absolute_difference_as_percent_of_the_mean_size": 9.3, "mean_absolute_difference_in_changes_between_members_as_percent_of_their_mean_size": 11.8}, "LAK against r²SCAN": {"on_each_member's_sign": {"agree": 3, "disagree": 0}, "on_each_pair's_order": {"agree": 3, "disagree": 0}, "mean_difference": -0.00267, "mean_absolute_difference_as_percent_of_the_mean_size": 1.9, "mean_absolute_difference_in_changes_between_members_as_percent_of_their_mean_size": 1.5}, "HSE06 against r²SCAN": {"on_each_member's_sign": {"agree": 2, "disagree": 0}, "on_each_pair's_order": {"agree": 1, "disagree": 0}, "mean_difference": -0.021, "mean_absolute_difference_as_percent_of_the_mean_size": 11.6, "mean_absolute_difference_in_changes_between_members_as_percent_of_their_mean_size": 12.6}}}, {"quantity": "the change in the gap once the lattice is free, in eV", "methods_and_checks": ["Plane-wave PAW calculations in VASP 6.6.1 (our patched build) of ordered supercells with the undoped lattice, on r²SCAN's structures (with rVV10 in a layered host), with no spin–orbit coupling. Our own script unfolds their bands onto the host's. None of these functionals has the carriers' dynamical screening, which narrows a real doped crystal's gap, and only the hybrid has part of their exchange. The gap's narrowing by carriers missed our check: for Si in β-Ga₂O₃ and Zn in GaAs, HSE06 gave only about 12% of that inferred from measurements, and the meta-GGAs about 5%. For 11 isovalent dopants in tetrahedral hosts and In₂O₃, HSE06's change of gap, with the lattice free, always had the measured sign, and a median error of 0.02 eV, or 18% (15 to 34% in the meta-GGAs). It missed our check on the differences between one host's dopants. The array's shape matters. For 147 dopants in two shapes of cell, scaled to one concentration, r²SCAN's change of gap differed by a median of 0.012 eV (28% of it), and for one in ten by over 0.04 eV, or more than its own size. The edges are the host's own, at 0.33 of the way from Γ to Z and at Γ, and each is the mean of any states that the dopant splits, at one k-point of the cell. Its own states, a split-off one or another valley may lie further into the gap. To that is added the undoped host's change of gap, in r²SCAN, under the strain that would free the doped cell."], "members": [{"member": "6.25% of the Zn sites (7.7×10²⁰ cm⁻³)", "r²SCAN": 0.061, "TASK": 0.064, "LAK": 0.06}, {"member": "11.1% of the Zn sites (1.4×10²¹ cm⁻³)", "HSE06": 0.098, "r²SCAN": 0.109, "TASK": 0.118, "LAK": 0.106}, {"member": "25% of the Zn sites (3.1×10²¹ cm⁻³)", "HSE06": 0.245, "r²SCAN": 0.277, "TASK": 0.304, "LAK": 0.273}], "agreement": {"margin": 0.01, "all methods": {"on_each_member's_sign": {"agree": 3, "disagree": 0}, "on_each_pair's_order": {"agree": 3, "disagree": 0}}, "TASK against r²SCAN": {"on_each_member's_sign": {"agree": 3, "disagree": 0}, "on_each_pair's_order": {"agree": 3, "disagree": 0}, "mean_difference": 0.013, "mean_absolute_difference_as_percent_of_the_mean_size": 8.7, "mean_absolute_difference_in_changes_between_members_as_percent_of_their_mean_size": 11.1}, "LAK against r²SCAN": {"on_each_member's_sign": {"agree": 3, "disagree": 0}, "on_each_pair's_order": {"agree": 3, "disagree": 0}, "mean_difference": -0.00267, "mean_absolute_difference_as_percent_of_the_mean_size": 1.8, "mean_absolute_difference_in_changes_between_members_as_percent_of_their_mean_size": 1.4}, "HSE06 against r²SCAN": {"on_each_member's_sign": {"agree": 2, "disagree": 0}, "on_each_pair's_order": {"agree": 1, "disagree": 0}, "mean_difference": -0.0215, "mean_absolute_difference_as_percent_of_the_mean_size": 11.1, "mean_absolute_difference_in_changes_between_members_as_percent_of_their_mean_size": 12.5}}}, {"quantity": "the lattice's mean linear strain over the dopants' density, in Å³", "methods_and_checks": ["r²SCAN in VASP 6.6.1 (our patched build): the stress of an ordered supercell, relaxed at the undoped lattice, over the host's stiffness. Against measured lattices, for 17 dopants in Si, Ge, diamond, GaAs, GaSb and two oxides, the median error in the strain over the dopants' density was 0.25 Å³, or 9%, with every sign right, which passed our check. In those oxides, Nb's in SrTiO₃ was 1% too large, and Sn's in In₂O₃ 37% too small. It has no layered host."], "members": [{"member": "6.25% of the Zn sites (7.7×10²⁰ cm⁻³)", "r²SCAN": -0.17}, {"member": "11.1% of the Zn sites (1.4×10²¹ cm⁻³)", "r²SCAN": -0.14}, {"member": "25% of the Zn sites (3.1×10²¹ cm⁻³)", "r²SCAN": -0.14}]}]}